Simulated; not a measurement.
{"formula": "HfTa(PO4)3", "space_group": "R3c", "property": "dielectric response", "method": {"name": "r²SCAN perturbation theory, at 0 K", "program": "dft", "known_error": "In our tests against measurements, in r²SCAN, electronic permittivities under 5, in transition metals' compounds, were typically 10% off (4 crystals), and static ones under 20 were 4% off (85, mostly measured at room temperature)."}, "notes": ["The indices and the reflectance, at normal incidence, hold well below the gap and above the vibrations, and the polarisability is by Clausius and Mossotti's relation. A single permittivity is a mean over directions, and the single index and the reflectance follow from the mean electronic permittivity. The principal indices are listed lowest first, and the birefringence is their spread.", "Tensors have x along a and y in the plane of a and b, and a Born tensor is that of the atom at its site's listed position, with a row for each direction of the field. An element's sites are numbered in the structure's order.", "The listed frequencies are harmonic, at Γ and transverse, with each degenerate set given once. Stability away from Γ wasn't calculated.", "The static permittivity is for a cell that keeps its shape, so it leaves out any part from a piezoelectric strain.", "The values leave out spin–orbit coupling.", "The remaining notes are on the crystal's structure and ground state.", "In a wide-gap oxide of Ti, V, Nb, Ta, Mo or W, the gap in r²SCAN is typically 0 to 15% below the measured edge of absorption, by our tests."], "structure": {"cell": {"a": 8.774, "c": 22.51}, "sites": [["Hf", "6a", 0, 0, -0.0016], ["Ta", "6a", 0, 0, 0.215], ["P", "18b", 0.0564, 0.3805, 0.2745], ["O", "18b", 0.0225, 0.1966, 0.5534], ["O", "18b", 0.0445, 0.1999, 0.2649], ["O", "18b", 0.1447, 0.4601, 0.618], ["O", "18b", 0.1742, 0.4663, 0.3296]], "relaxed_in": "r²SCAN", "starting_structure": "a calculated one from the Materials Project"}, "values": {"static_permittivity": 9.08, "electronic_permittivity": 2.93, "ionic_permittivity": 6.16, "refractive_index": 1.71, "principal_refractive_indices": [1.692, 1.721, 1.721], "birefringence": 0.028, "reflectance_below_the_gap": 0.069, "electronic_polarisability_Å3_per_formula_unit": 23.4, "static_permittivity_tensor": [[9.2, 0, 0], [0, 9.2, 0], [0, 0, 8.85]], "electronic_permittivity_tensor": [[2.96, 0, 0], [0, 2.96, 0], [0, 0, 2.86]], "born_charges_e": [{"site": "Hf", "mean": 5.56, "tensor": [[5.69, 0.15, 0], [-0.15, 5.69, 0], [0, 0, 5.31]]}, {"site": "Ta", "mean": 6.84, "tensor": [[6.85, -0.28, 0], [0.28, 6.85, 0], [0, 0, 6.82]]}, {"site": "P", "mean": 4.55, "tensor": [[4.28, 0.19, -0.27], [0.11, 5.08, 0.66], [-0.89, 1.0, 4.3]]}, {"site": "O1", "mean": -1.99, "tensor": [[-1.58, 0.68, 0.66], [0.61, -2.04, -1.04], [0.45, -1.0, -2.35]]}, {"site": "O2", "mean": -2.36, "tensor": [[-1.4, 0.98, 0.51], [1.04, -3.88, -1.4], [0.67, -1.6, -1.81]]}, {"site": "O3", "mean": -2.14, "tensor": [[-1.52, -0.88, -0.47], [-0.9, -3.34, -0.89], [-0.67, -1.14, -1.56]]}, {"site": "O4", "mean": -2.2, "tensor": [[-1.42, -0.71, -0.72], [-0.75, -2.54, -1.59], [-0.65, -1.46, -2.62]]}], "infrared_active_frequencies_cm-1": [46, 98, 107, 115, 123, 137, 142, 150, 162, 168, 190, 207, 225, 238, 241, 247, 291, 296, 302, 315, 317, 351, 376, 408, 412, 415, 433, 437, 552, 554, 566, 574, 590, 593, 632, 633, 650, 929, 939, 952, 994, 1022, 1097, 1101, 1106, 1120, 1123, 1129, 1239], "permittivity_that_each_adds": [0.02, 0.01, 0.01, 0.0, 0.01, 0.05, 0.1, 0.09, 0.13, 0.03, 0.0, 0.34, 0.51, 0.78, 0.16, 0.22, 0.5, 0.01, 1.21, 0.59, 0.02, 0.06, 0.05, 0.0, 0.0, 0.01, 0.0, 0.0, 0.0, 0.0, 0.01, 0.01, 0.0, 0.0, 0.0, 0.05, 0.0, 0.45, 0.23, 0.0, 0.1, 0.05, 0.01, 0.18, 0.1, 0.01, 0.0, 0.02, 0.01], "other_optical_frequencies_cm-1": [55, 123, 158, 193, 219, 241, 307, 375, 429, 444, 572, 594, 652, 1007, 1109, 1210, 1297], "highest_polar_longitudinal_frequency_cm-1": 1273}, "ground_state": {"method": "r²SCAN", "program": "dft", "energy_above_hull_meV_per_atom": 0, "magnetic_order": "none"}, "notes_on_the_results": {"notes": ["Of the 6.16 that the ions add to the mean permittivity, 1.21 comes from the vibration at 302 cm⁻¹ (kinetic energy 83% O), 0.78 from that at 238 cm⁻¹ (71% O, 12% Hf and 12% Ta) and 0.59 from that at 315 cm⁻¹ (92% O). The lowest vibration that adds 0.1 or more is at 142 cm⁻¹ (36% Hf, 30% O, 18% Ta and 16% P), and adds 0.10. The polar vibrations' mean frequency, weighted by what each adds and taken over inverse squares, is 274 cm⁻¹. That leaves out those under 142 cm⁻¹, which together add only 0.09.", "The lowest optical vibration's kinetic energy is 83% O, and the highest one's 66% O and 34% P."]}, "run_times": {"this_property": ["r²SCAN DFPT Γ-point phonons, permittivity and Born charges with their ground state (34 atoms, 25 k-points, further k-points of its own for the field's response): 81 s on 16 vCPUs (AMD EPYC)."]}}